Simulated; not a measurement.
{"what": "The passage of one V atom through monolayer 1T-PtS₂ with one S vacancy in the upper face.", "series": ["Metals through monolayer 1T-PtS₂ with one S vacancy in the upper face (the metal changes)", "V through openings in monolayer 1T-PtS₂ (the opening changes)", "V through sheets with one chalcogen vacancy in the upper face (the sheet changes)"], "method": "Plane-wave PAW DFT in our DFT code, with a smooth cutoff about 570 eV, Gaussian smearing of 0.01 eV, a dipole correction and a search for lower electronic states at each minimum and top. Structures, and every value that names no other method, are from r²SCAN+rVV10 on Γ alone, at its own lattice constant. The values of HSE06+rVV10, rev-vdW-DF2, RPBE are single points at those structures, and not their own minima or saddles. HSE06's rVV10 has our DFT code's own fitted damping. RPBE has no dispersion. VASP 6.6.1 repeated r²SCAN+rVV10's single points with its own PAW datasets, at 600 eV. Each value under energies includes the change that r²SCAN+rVV10 gave on a Γ-centred 3×3 k-mesh. The periodic cell is neutral, with one guest, and the sheet free-standing, with no substrate, metal film or field. Energies are static, with no zero-point or thermal terms, and with collinear spin and no spin–orbit coupling.", "search": "The learned potential PET-MAD-S 1.6 proposed the structures: it dropped the atom on up to ten spots of each face (or of one, where they're alike) and put it at 16 random places in the sheet, all within 2.6 Å of the defect's middle, and relaxed 14 ways through, of which 2 had their minima relaxed in DFT. The minima and tops given here were then relaxed in r²SCAN+rVV10, with every atom free and the cell fixed, the tops by a climbing elastic band. The atom was also dropped into the widest channel in r²SCAN+rVV10 itself. The path is the lowest over all those hops, which may be joined through copies by symmetry. Hops that looked far lower than the highest weren't climbed. No path was tried on which the atom stays behind in place of one of the sheet's, so a lower route may exist.", "lab_check": "The barriers are unchecked, as we found no measured one for a metal's passage through a known opening. Against related measurements, mostly on supported sheets or bulk crystals, r²SCAN+rVV10 missed two of our marks. Taking a top under the free atom's energy plus 0.3 eV as passable, it gave 4 of 5 reported outcomes (3 of them inferred with DFT's help), but not the only one that was blocked, Au at bilayer silica. For K on graphene it gave a binding 46% (0.46 eV) stronger, and a height just over 7% lower, than those on graphite, against marks of 25% and 7%. It met our marks on 6 bond lengths in graphene's holes (1.2% off on average; 4 are EXAFS fits of N-doped carbon powders) and on adatoms' sites and magnetism (5 of 6 right, but not Co's site).", "known_errors": "The search can miss a lower path or minimum. A second one, with other random starts and twice the effort, moved 5 of 58 random cases' barriers by over 0.1 eV: one down by 0.4 eV (53%), and four up by 8 to 14%. Another learned potential led DFT to a barrier over 0.1 eV lower in 2 of 27 (by 4 to 5%), and to such a deeper minimum in 1 of 28 (by 7% of its binding). Cells about twice as large moved 10 barriers by 0.05 eV on average (1.5% of their mean, but 45% of the smallest), and their binding energies by up to 7%, though the cases that depend most on the k-mesh weren't among them. In 4 cases VASP, on the same structures, differed by up to 0.02 eV in the barrier (at most 8%) and up to 0.13 eV in the binding energy (29% of that one).", "definitions": "A minimum counts if the guest has pulled none of the sheet's atoms from its place and lies within 3.4 Å of the defect's axis, or else only where no other was found. A landing is the lowest such one that an atom dropped from that side relaxed into, which can lie within the sheet, or at which the proposed paths stopped at over 1.8 Å from the middle on that side, if the way from there has the same top. A barrier is the path's top over that landing, so it leaves out the energy to get away again afterwards. The binding energy is the free atom's and the empty sheet's, less that of the deepest minimum that counts, which needn't lie on the path. A height is over the sheet's middle plane, as that lies about the atom. The solid metal is bcc V.", "empty_sheet": {"cell": "Pt16S31", "unstrained_lattice_constant_A": 3.524, "faces_are_alike": false, "widest_straight_channel_radius_to_the_nuclei_A": 1.98, "cell_moment_muB": {"r²SCAN+rVV10": 0.0, "HSE06+rVV10": 0.0, "rev-vdW-DF2": 0.0, "RPBE": 0.0, "r²SCAN+rVV10 in VASP": 0.0}, "highest_filled_and_lowest_empty_level_from_the_upper_vacuum_eV": {"r²SCAN+rVV10": [-6.29, -5.02], "HSE06+rVV10": [-6.51, -4.86]}, "about": "This is the lowest form that was found from starts near the plain cut. One whose atoms have hopped to other sites could be lower.", "largest_move_as_the_opening_relaxed_A": 0.09}, "free_atom_moment_muB": {"r²SCAN+rVV10": 5.0, "HSE06+rVV10": 5.0, "rev-vdW-DF2": 5.0, "RPBE": 5.0, "r²SCAN+rVV10 in VASP": 5.0}, "outcome": "A trap lies on the path, out of which the atom has to climb about 2.1 eV in r²SCAN+rVV10, more than the barrier from above. On the way from below the atom meets a trap, out of which it has to climb about 2.9 eV in r²SCAN+rVV10, more than the barrier from that side.", "energies": {"barrier_from_above_eV": {"r²SCAN+rVV10": 1.51, "HSE06+rVV10": 1.7, "rev-vdW-DF2": 1.3, "RPBE": 1.35, "r²SCAN+rVV10 in VASP": 1.52}, "barrier_from_below_eV": {"r²SCAN+rVV10": 1.14, "HSE06+rVV10": 1.67, "rev-vdW-DF2": 0.82, "RPBE": 1.14, "r²SCAN+rVV10 in VASP": 1.15}, "binding_energy_eV": {"r²SCAN+rVV10": 4.76, "HSE06+rVV10": 4.4, "rev-vdW-DF2": 4.81, "RPBE": 3.94, "r²SCAN+rVV10 in VASP": 4.77}, "top_over_the_free_atom_eV": {"r²SCAN+rVV10": -3.25, "HSE06+rVV10": -2.7, "rev-vdW-DF2": -3.51, "RPBE": -2.59, "r²SCAN+rVV10 in VASP": -3.24}, "deepest_minimum_over_the_solid_metal_eV": {"r²SCAN+rVV10": 0.15}, "top_over_the_solid_metal_eV": {"r²SCAN+rVV10": 1.66}}, "agreement": {"barrier_from_above": "The 4 functionals span 0.40 eV (26% of r²SCAN+rVV10's value), and agree on the sign.", "binding_energy": "The 4 functionals span 0.87 eV (18% of r²SCAN+rVV10's value), and agree on the sign.", "top_over_the_free_atom": "The 4 functionals span 0.92 eV (28% of r²SCAN+rVV10's value), and agree on the sign."}, "landing_from_above": {"height_A": 1.16, "nearest_neighbours_A": {"Pt": [2.37, 2.37, 2.37]}, "guest_hirshfeld_moment_muB": 1.38, "guest_bader_charge_e": 1.27, "largest_move_of_a_sheet_atom_A": 0.19, "cell_moment_muB": {"r²SCAN+rVV10": 1.0, "HSE06+rVV10": 1.0, "rev-vdW-DF2": 1.0, "RPBE": 1.0, "r²SCAN+rVV10 in VASP": 1.0}, "highest_filled_and_lowest_empty_level_from_the_upper_vacuum_eV": {"r²SCAN+rVV10": [-6.16, -4.85], "HSE06+rVV10": [-6.55, -4.26]}}, "landing_from_below": {"height_A": -2.4, "nearest_neighbours_A": {"S": [2.3, 2.4, 2.4], "Pt": [2.64]}, "guest_hirshfeld_moment_muB": 2.65, "guest_bader_charge_e": 1.25, "sheet_bonds_opened": ["Pt–S from 2.40 to 3.23 Å"], "largest_move_of_a_sheet_atom_A": 0.57, "cell_moment_muB": {"r²SCAN+rVV10": 3.0, "HSE06+rVV10": 3.0, "rev-vdW-DF2": 3.0, "RPBE": 3.0, "r²SCAN+rVV10 in VASP": 3.0}, "highest_filled_and_lowest_empty_level_from_the_upper_vacuum_eV": {"r²SCAN+rVV10": [-5.8, -5.03], "HSE06+rVV10": [-6.24, -4.79]}}, "top_of_the_path": {"height_A": 0.34, "nearest_neighbours_A": {"Pt": [2.27, 2.31, 2.35], "S": [2.4, 2.66]}, "guest_hirshfeld_moment_muB": 1.24, "guest_bader_charge_e": 1.39, "sheet_bonds_opened": ["Pt–S from 2.34 to 2.98 Å"], "largest_move_of_a_sheet_atom_A": 0.58, "cell_moment_muB": {"r²SCAN+rVV10": 1.0, "HSE06+rVV10": 1.0, "rev-vdW-DF2": 1.0, "RPBE": 1.0, "r²SCAN+rVV10 in VASP": 1.0}, "highest_filled_and_lowest_empty_level_from_the_upper_vacuum_eV": {"r²SCAN+rVV10": [-5.8, -5.22], "HSE06+rVV10": [-6.19, -5.03]}, "energy_of_bending_the_sheet_alone_eV": 2.64}, "lower_minimum_with_an_atom_of_the_sheet_out_of_its_place": {"under_the_deepest_that_counts_eV": 1.34, "height_A": -0.26, "from_the_axis_A": 2.35, "nearest_neighbours_A": {"S": [2.31, 2.38, 2.39, 2.47, 2.47], "Pt": [2.39]}, "sheet_bonds_opened": ["Pt–S from 2.34 to 3.19 Å", "Pt–S from 2.39 to 3.15 Å", "Pt–S from 2.40 to 4.70 Å", "Pt–S from 2.34 to 3.19 Å", "Pt–S from 2.39 to 3.15 Å"], "sheet_bonds_made": ["Pt–Pt from 3.43 to 2.57 Å", "Pt–Pt from 3.43 to 2.57 Å"]}, "path": {"about": "From above to below, in r²SCAN+rVV10, without the finer mesh. Energies count from the landing from above, and the images' include the smearing's entropy.", "steps": [{"minimum_eV": 0.0, "height_A": 1.16, "nearest_neighbours_A": {"Pt": [2.37, 2.37, 2.37]}}, {"hop": "climbed", "top_eV": 1.58, "images_height_A": [1.16, 0.34, 0.02, -0.05, -0.16, -0.25, -0.46], "images_eV": [0.0, 1.58, 1.34, 0.99, 0.6, 0.12, -0.35], "images_cell_moment_muB": [1.0, 1.0, 1.0, 1.0, 1.0, 1.0, 1.0]}, {"minimum_eV": -0.35, "height_A": -0.46, "nearest_neighbours_A": {"S": [2.25, 2.25, 2.27], "Pt": [2.27]}}, {"hop": "not climbed, as it looked far lower than the highest"}, {"minimum_eV": -1.34, "height_A": -0.26, "nearest_neighbours_A": {"S": [2.31, 2.38, 2.39, 2.47, 2.47], "Pt": [2.39]}}, {"hop": "climbed", "top_eV": 0.77, "images_height_A": [-0.26, -0.55, -1.1, -1.62, -1.99, -2.4], "images_eV": [-1.34, -1.18, -0.38, 0.34, 0.77, 0.42], "images_cell_moment_muB": [1.0, 1.0, 1.0, 1.0, 3.0, 3.0]}, {"minimum_eV": 0.42, "height_A": -2.4, "nearest_neighbours_A": {"S": [2.3, 2.4, 2.4], "Pt": [2.64]}}], "crosses_this_far_from_the_axis_A": 0.5, "higher_paths_tops_eV": [1.8]}, "structures": {"about": "Cartesian positions in Å, from r²SCAN+rVV10, of the guest and of 24 of the sheet's atoms about its way.", "cell": [[14.094, 0.0, 0.0], [-7.047, 12.206, 0.0], [0.0, 0.0, 16.0]], "empty": ["Pt -1.71 0.99 -0.07", "S -1.75 -1.01 -1.29", "S -1.72 3.00 1.23", "S -3.53 2.04 -1.23", "Pt 1.75 -5.07 0.02", "Pt 0.00 -1.98 -0.07", "S 1.73 -2.99 1.23", "S 0.00 -4.08 -1.23", "Pt 1.71 0.99 -0.07", "S 3.46 -0.01 1.23", "S 1.75 -1.01 -1.29", "Pt 0.00 4.06 -0.02", "S 1.72 3.00 1.23", "S 0.00 2.02 -1.29", "Pt 3.51 -2.03 -0.02", "S 3.51 -4.07 -1.25", "S 3.53 2.04 -1.23", "Pt -5.26 1.01 0.02", "S -3.46 -0.01 1.23", "S -5.28 -1.01 -1.25", "Pt -1.75 -5.07 0.02", "Pt -3.51 -2.03 -0.02", "S -1.73 -2.99 1.23", "S -3.51 -4.07 -1.25"], "landing_from_above": ["V 0.00 0.00 1.14", "Pt -1.78 1.03 -0.03", "S -1.75 -1.01 -1.25", "S -1.76 3.04 1.25", "S -3.67 2.12 -1.34", "Pt 1.76 -5.09 0.01", "Pt 0.00 -2.06 -0.03", "S 1.75 -3.04 1.25", "S 0.00 -4.24 -1.34", "Pt 1.78 1.03 -0.03", "S 3.51 0.00 1.25", "S 1.75 -1.01 -1.25", "Pt 0.00 4.07 0.00", "S 1.76 3.04 1.25", "S 0.00 2.03 -1.25", "Pt 3.53 -2.04 0.00", "S 3.52 -4.07 -1.24", "S 3.67 2.12 -1.34", "Pt -5.29 1.02 0.01", "S -3.51 0.00 1.25", "S -5.29 -1.01 -1.24", "Pt -1.76 -5.09 0.01", "Pt -3.53 -2.04 0.00", "S -1.75 -3.04 1.25", "S -3.52 -4.07 -1.24"], "landing_from_below": ["V -0.02 -2.29 -2.31", "Pt -1.71 1.06 -0.02", "S -1.69 -1.01 -1.16", "S -1.73 3.04 1.25", "S -3.58 2.08 -1.25", "Pt 1.75 -5.10 -0.07", "Pt -0.01 -1.89 0.30", "S 1.73 -3.08 1.27", "S 0.01 -4.48 -1.63", "Pt 1.70 1.06 -0.04", "S 3.45 0.01 1.25", "S 1.67 -1.03 -1.16", "Pt 0.00 4.10 0.01", "S 1.74 3.03 1.24", "S -0.01 2.07 -1.24", "Pt 3.50 -2.05 0.01", "S 3.52 -4.05 -1.26", "S 3.59 2.08 -1.27", "Pt -5.26 1.01 0.03", "S -3.45 0.01 1.26", "S -5.27 -1.01 -1.22", "Pt -1.75 -5.09 -0.08", "Pt -3.50 -2.04 0.01", "S -1.74 -3.08 1.26", "S -3.52 -4.05 -1.27"], "top_of_the_path": ["V -0.16 -0.24 0.34", "Pt -1.95 1.18 -0.04", "S -1.81 -0.82 -1.30", "S -1.82 3.12 1.24", "S -3.80 2.25 -1.42", "Pt 1.75 -5.05 0.06", "Pt 0.20 -2.47 0.15", "S 1.94 -3.11 1.46", "S -0.05 -4.33 -1.43", "Pt 1.79 0.99 -0.11", "S 3.51 0.05 1.23", "S 1.79 -1.17 -1.20", "Pt -0.02 4.08 0.00", "S 1.75 2.98 1.17", "S -0.05 2.05 -1.28", "Pt 3.60 -2.05 0.09", "S 3.55 -4.06 -1.18", "S 3.71 2.12 -1.40", "Pt -5.32 1.05 -0.02", "S -3.56 0.06 1.25", "S -5.25 -1.01 -1.23", "Pt -1.79 -5.15 -0.02", "Pt -3.46 -2.01 0.01", "S -1.73 -3.15 1.29", "S -3.51 -4.06 -1.24"]}, "run_times": ["relaxation with r²SCAN+rVV10 in our DFT code (3 atoms): 8 s on 8 vCPUs (AMD EPYC).", "starting structures, relaxed by the learned potential PET-MAD-S 1.6 (47 atoms): 30 s on 4 vCPUs (AMD EPYC).", "r²SCAN+rVV10 relaxations in our DFT code, with searches for lower electronic states, 25 runs (47 to 48 atoms): 68 to 1,384 s each on 16 vCPUs (AMD EPYC, Intel Xeon).", "a search for resting places and paths, by the learned potential PET-MAD-S 1.6 (48 atoms): 539 s on 8 vCPUs (Intel Xeon).", "r²SCAN+rVV10 climbing elastic band in our DFT code, with a search for lower electronic states at its top, 5 runs (48 atoms): 1,098 to 2,323 s each on 16 vCPUs (AMD EPYC, AMD EPYC 9755, Intel Xeon).", "single points in our DFT code, with searches for lower electronic states, by r²SCAN+rVV10, rev-vdW-DF2, RPBE, 5 runs (1 to 48 atoms): 283 to 436 s each on 16 vCPUs (AMD EPYC, AMD EPYC 9755).", "HSE06+rVV10 single point in our DFT code, started from r²SCAN+rVV10's, with searches for lower electronic states, 3 runs (48 atoms): 24 to 33 s each on one H100.", "single points in our DFT code, with searches for lower electronic states, by r²SCAN+rVV10 (47 atoms): 182 s on 16 vCPUs (AMD EPYC).", "HSE06+rVV10 single point in our DFT code, started from r²SCAN+rVV10's, with searches for lower electronic states, 2 runs (1 to 47 atoms): 17 to 29 s each on one H200.", "r²SCAN+rVV10 relaxation of the solid metal in our DFT code (1 atoms): 28 s on 8 vCPUs (AMD EPYC)."]}